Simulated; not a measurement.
{"formula": "TiSe2", "space_group": "P-3c1", "property": "Bader charges", "method": {"name": "r²SCAN+rVV10, with Bader's analysis of the density", "program": "our DFT code", "known_error": "In our tests on over 100 crystals, our DFT code's and VASP's mean charges of an element differed by 0.01 e in the median, and by about 0.3 e at most, in perchlorates, where our DFT code's match a calculation with all the electrons."}, "notes": ["A Bader charge is not an oxidation state: in a salt it's usually smaller, and in an alloy it also counts how the atoms share the space.", "Our own script averages the atoms' charges, and gives any maximum of the density on a bond between two like atoms of a non-metal or metalloid to those atoms.", "Electrons between the atoms, as in an electride, count as an atom's unless the density has a maximum there."], "caution": "The crystal's structure or ground state is in some doubt; see the notes after the results.", "values": {"mean_charges_e": {"Ti": 1.71, "Se": -0.85}, "mean_basin_volumes_Å3": {"Ti": 9.5, "Se": 28.4}}, "structure": {"cell": {"a": 7.086, "c": 12.186}, "sites": [["Ti", "2a", 0, 0, 0.25], ["Ti", "6f", 0.4919, 0, 0.25], ["Se", "4d", "1/3", "2/3", 0.1252], ["Se", "12g", 0.164, 0.3331, 0.3752]], "relaxed_in": "r²SCAN+rVV10", "starting_structure": "a calculated one from the Open Quantum Materials Database"}, "ground_state": {"method": "r²SCAN+rVV10", "program": "our DFT code", "energy_above_hull_meV_per_atom": 0, "magnetic_order": "none"}, "notes_on_the_results": {"notes": ["The remaining notes are on the crystal's structure and ground state.", "The ground state's bands, in r²SCAN+rVV10, touch or overlap only slightly, and that functional can close a real gap."]}, "run_times": {"this_property": ["Our DFT code, r²SCAN+rVV10 single point with Bader charges (24 atoms, 196 k-points): 40 s on 16 vCPUs (Intel Xeon)."]}}